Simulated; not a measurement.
{"formula": "ZrTaC2", "space_group": "R-3m", "property": "surface energy and work function", "of": {"face": "(1 0 -1 1)", "termination": "half a plane of Zr, with C at 0.68 Å beneath it as cut"}, "method": {"name": "r²SCAN on a slab", "program": "dft", "known_error": "In our r²SCAN tests, work functions were 0.2 eV too low on average and up to 0.7 (37 faces of 16 crystals), and five elements' mean surface energies within 21% of measurement; compounds' are untested."}, "notes": ["The surface stress is rough: in our test on one face of a metal, it went from 0.8 to 1.9 N/m with the mesh and the thickness.", "The cut leaves half of one plane on each side, and a face that ends in a whole plane can have very different values.", "The slab is bare and stoichiometric. A learned potential (PET-OMat) chose its cut and starting positions, from which r²SCAN relaxed it. A reconstruction may have been missed, and no other thickness was tried.", "The values leave out spin–orbit coupling."], "structure": {"cell": {"a": 3.23, "c": 15.917}, "sites": [["Zr", "3a", 0, 0, 0], ["Ta", "3b", 0, 0, 0.5], ["C", "6c", 0, 0, 0.2452]], "relaxed_in": "r²SCAN", "starting_structure": "a calculated one from the Materials Project", "slab": {"atoms": 48, "thickness_A": 16.5, "surface_cell": {"a": 5.62, "b": 6.46, "gamma": 73.3}}}, "values": {"surface_energy_J_per_m2": 2.91, "work_function_eV": 2.23, "tensile_surface_stress_averaged_over_directions_N_per_m": 0.8, "outer_atoms_move_out_from_slab_middle_A": {"Zr": -0.09}}, "ground_state": {"method": "r²SCAN", "program": "dft", "energy_above_hull_meV_per_atom": 0, "magnetic_order": "none"}, "notes_on_the_results": {"notes": ["The cut breaks 17.2 Zr–C (2.33 Å), 17.2 Zr–Ta (3.24 Å), 17.2 Zr–Zr (3.23 Å), 11.5 Ta–C (2.25 Å) and 11.5 Ta–Ta (3.23 Å) bonds per nm², for the two new faces together.", "Another cut of this face gives 3.26 J/m², as the mean of its two sides."]}, "run_times": {"this_property": ["The learned potential PET-OMat, first guess at the structure, which DFT may not use (4 atoms): 10 s on 4 vCPUs (AMD EPYC).", "The learned potential PET-OMat, screening and relaxations of candidate slabs, 3 runs (at most 112 atoms): from 26 s (1 face) to 95 s (13 faces) on 16 vCPUs (AMD EPYC), summing to 2.5 min.", "r²SCAN relaxation in a fixed cell (28 atoms, 72 k-points, cell with vacuum, 5 steps): 66 s on 16 vCPUs (Intel Xeon).", "r²SCAN single point (28 atoms, 153 k-points, cell with vacuum): 19 s on 16 vCPUs (Intel Xeon).", "r²SCAN single point (4 atoms, 4,437 k-points): 56 s on 4 vCPUs (Intel Xeon Platinum 8375C).", "r²SCAN relaxation in a fixed cell, 3 runs (cell with vacuum): from 26 s (24 atoms, 84 k-points, 5 steps) to 80 s (24 atoms, 84 k-points, 8 steps) on 16 vCPUs, summing to 3.0 min.", "r²SCAN single point, 5 runs: from 25 s (8 atoms, 2,210 k-points) to 1.7 min (48 atoms, 90 k-points, cell with vacuum) on 16 vCPUs (AMD EPYC), summing to 4.0 min.", "r²SCAN single point (4 atoms, 4,080 k-points): 39 s on 4 vCPUs (AMD EPYC).", "Together these used 3.0 vCPU-hours.", "These runs were for 4 cuts of its faces together."]}}